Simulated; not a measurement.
{"material": "Pm-3m SrTiO₃(100) on Fm-3m Rh(100)", "what": "A dielectric film's permittivity, and the inverse capacitance of its ideal interface, calculated in r²SCAN+rVV10", "check_against_measurements": "The interface capacitance from this method failed its check against measurements, so it is only an ideal, abrupt interface's and shouldn't be taken for a real device's. On six measured capacitors it did worse than guessing, being about 60 m²/F too low for two of amorphous Al₂O₃, for which sapphire stood in, and from 7 too low to 9 too high for the others. The permittivities were far better than guessing, but also missed the bars that were set beforehand: the static one through a few crystals with soft modes, and the electronic one narrowly.", "cell": {"method": "Both lattices are from r²SCAN+rVV10 in VASP, and the electrode is strained to fit the film. This is the pair's smallest fit, whose faces needn't be those that would grow. The learned potential PET-MAD, with D3's dispersion, relaxed 32 placings and chose the endings and how the two lie. r²SCAN+rVV10 in our DFT code then relaxed the stack to 0.01 eV/Å, within any symmetry that it nearly had, and with the electrode's last 3 Å held where that potential left it. The DFT runs have no spin. It wasn't searched for unstable modes, and nothing tests whether the two would react.", "film": {"bulk_lattice_lengths_A": [3.902, 3.902, 3.902], "atoms": 30, "thickness_between_outer_atoms_A": 21.4, "plane_at_the_interface_before_relaxing": "1 Ti and 2 O"}, "electrode": {"bulk_lattice_lengths_A": [3.795, 3.795, 3.795], "atoms": 12, "thickness_between_outer_atoms_A": 9.1, "plane_at_the_interface_before_relaxing": "2 Rh", "strain_in_the_plane": "+2.8% and +2.8%"}, "shortest_distance_across": "2.06 Å, from the electrode's Rh to the film's O"}, "with_frozen_ions": {"method": "r²SCAN+rVV10, with electrons and then holes drawn in by a charged sheet over the film. The ions are frozen.", "program": "our DFT code", "no_value": "The gate changed the filling of the film's own levels by more than our limit, which is 2% of the added carriers, with both electrons and holes. That says nothing of a real stack's leakage, since this functional's gaps are too narrow and the levels may belong to the film's cut faces."}, "bulk_crystal": {"method": "The dielectric response of the film's bulk crystal in r²SCAN+rVV10, along the film's normal, at 0 K and in a fixed cell", "program": "our DFT code", "known_error": "Against measurements, the electronic value was 5% too high on average (41 crystals). The static one was a median of 5% off (43), but up to 60% too high where a mode is soft, and over three times too high in rutile.", "why_null": "The crystal has an unstable mode at 0 K, and so no static permittivity.", "pressure_at_this_lattice_GPa": -0.8, "static_permittivity": null, "electronic_permittivity": 5.65}, "structure": {"about": "As relaxed above. The first 30 atoms are the film's.", "cell_in_the_plane_A": [[3.902, 0.0], [0.0, 3.902]], "symbols": "Sr O Ti O O Sr O Ti O O Sr O Ti O O Sr O Ti O O Sr O Ti O O Sr O Ti O O Rh Rh Rh Rh Rh Rh Rh Rh Rh Rh Rh Rh", "positions_A": "0.00 0.00 38.33; 1.95 1.95 38.54; 1.95 1.95 36.64; 3.90 1.95 36.59; 1.95 3.90 36.59; 0.00 0.00 34.58; 1.95 1.95 34.63; 1.95 1.95 32.70; 0.00 1.95 32.68; 1.95 0.00 32.68; 0.00 0.00 30.73; 1.95 1.95 30.73; 1.95 1.95 28.79; 0.00 1.95 28.79; 1.95 0.00 28.79; 0.00 0.00 26.84; 1.95 1.95 26.84; 1.95 1.95 24.90; 0.00 1.95 24.89; 1.95 0.00 24.89; 0.00 0.00 22.95; 1.95 1.95 22.95; 1.95 1.95 21.01; 0.00 1.95 21.00; 1.95 0.00 21.00; 3.90 0.00 19.07; 1.95 1.95 19.06; 1.95 1.95 17.12; 0.00 1.95 17.18; 1.95 0.00 17.18; 0.00 0.00 6.00; 0.00 1.95 7.73; 0.00 0.00 9.58; 0.00 1.95 11.45; 0.00 3.90 13.30; 0.00 1.95 15.12; 1.95 1.95 6.00; 1.95 0.00 7.73; 1.95 1.95 9.59; 1.95 0.00 11.45; 1.95 1.95 13.26; 1.95 0.00 15.12"}, "run_times": ["structure search with the learned potential PET-MAD and D3 (42 atoms): 128 s on 16 vCPUs (AMD EPYC).", "r²SCAN+rVV10 relaxation of the stack in our DFT code (42 atoms): 56 s on 16 vCPUs (AMD EPYC).", "r²SCAN+rVV10 gating of the stack with frozen ions in our DFT code, 2 runs (42 atoms): 81 to 88 s each on 16 vCPUs (AMD EPYC).", "r²SCAN+rVV10 dielectric response of the bulk crystal in our DFT code (5 atoms): 20 s on 16 vCPUs (AMD EPYC)."]}